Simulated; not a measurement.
{"property": "adsorption energy", "adsorbate": "Cl", "adsorbate_name": "chlorine atom", "adsorbate_formula": "Cl", "surface": "Cu(100), with half a layer of Cl in fourfold hollows (c(2×2))", "series": ["Adsorption of single atoms on Cu(100), with half a layer of Cl in fourfold hollows (c(2×2)), changing the element"], "definition": "The energy of the slab with one adsorbate, less those of the relaxed clean slab and the free adsorbate, so that a negative one means binding. It has no zero-point, thermal or spin–orbit term.", "method": "Plane-wave PAW DFT, with a dipole correction and Gaussian smearing of 0.2 eV, extrapolated to none. r²SCAN+rVV10 relaxed the slabs at a cutoff of 570 eV with a shifted 2×2 mesh, and their energies are single points with a shifted 4×4 mesh. rev-vdW-DF2, vdW-DF2 and RPBE each relaxed the lowest structure and its references again, with no search of its own (so a looser form may be lower in it) and with the slab scaled to its own lattice, at 510 eV (570 for vdW-DF2). The free adsorbate is in a box, at Γ with 0.01 eV of smearing. The DFT code's cutoffs are the middle of a smooth edge, and its single points have its search for lower electronic states. The slab's runs have no spin, and that with the adsorbate was tested for a magnetic state.", "slab": "The slab was cut from the bulk crystal, with 4 atomic layers. The lowest 2 are held at the bulk's places. Its cell has 64 Cu and 8 Cl, and one adsorbate on one side, which is 0.99 per nm².", "search": "The learned potential PET-MAD with D3 and another learned potential proposed poses from 128 starts and 8 further moves. DFT took a few steps in 8 trials, and went on to relax 2. The search didn't look for reactions with the surface or for sites beneath it, which may lie lower. Starts were put in contact, so a barrier may lie between the gas and a structure here.", "known_errors": "This sort of face wasn't checked against measurements. On others r²SCAN+rVV10 mostly bound small adsorbates too strongly, with mean errors of 23% for atoms, radicals and CO on bare metals, 31% for other molecules there and 41% on bare conducting compounds. Against the RPA on its own structures, on Cu, Ru, Mo and TiN, r²SCAN+rVV10 bound molecules more strongly by 0.42 eV on average (44%, in 38 cases), and atoms and radicals by 0.45 eV (12%, in 17). rev-vdW-DF2 did so by 21% and 13%. In 70 random cases, two searches that were at least as thorough as this one differed by over 0.05 eV in five (by up to 1.2 eV, or about 50%), and in a sixth only one of them found a minimum with the molecule whole. So a lower structure is missed in a few per cent or more. In 25 cases, 1.3 to 2 times the area moved the energy by 0.02 eV on average (1%), and 0.19 at most. On ten metallic faces two more held layers moved CO's and O's energies by 0.06 eV on average (2%), and by 0.13 at most.", "adsorption_energy_eV": {"r²SCAN+rVV10": -1.71, "rev-vdW-DF2": -1.82, "vdW-DF2": -1.65, "RPBE": -1.29}, "the_same_from_half_of_Cl2_eV": {"r²SCAN+rVV10": -0.4, "rev-vdW-DF2": -0.4, "vdW-DF2": -0.52, "RPBE": 0.0}, "in_r²SCAN+rVV10": {"geometry": {"about": "A bond here is a distance within 0.4 Å of the sum of two covalent radii, or 0.3 Å with H.", "binding": "It is bonded to 4 Cu of the surface.", "bonds_to_the_surface": {"adsorbate Cl to surface Cu (which had 2 Cl among its neighbours)": {"ang": [2.35, 2.35, 2.35, 2.35], "bond_index_ICOBI": [0.15, 0.15, 0.15, 0.15]}}, "height_of_its_lowest_Cl_over_the_outermost_Cl_ang": -0.22, "largest_move_in_the_slab_but_for_H_ang": {"Cl": 0.61}, "shortest_distance_to_its_periodic_images_ang": 10.07}, "parts_of_the_energy_eV": {"straining_the_slab": 1.42, "joining_the_two_in_those_shapes": -3.13}, "rVV10's_term_within_the_whole_eV": -0.23, "bader_charges_e": {"net_on_the_adsorbate's_atoms": -0.51, "at_its_closest_bonds_before_and_after": {"surface Cu (which had 2 Cl among its neighbours)": [0.26, 0.27]}}, "work_function_clean_and_covered_eV": [5.36, 5.74], "d_band_centre_of_the_clean_site_from_the_fermi_level_eV": {"Cu": -2.6}, "moments_muB": {"free_adsorbate": 1.0, "clean_slab": 0.0, "slab_with_the_adsorbate": 0.0, "of_which_on_the_adsorbate_by_hirshfeld": 0.0}, "vibrations": {"about": "Harmonic and unscaled. The slab is fixed but for atoms bonded to the adsorbate (unless 6.5 or more times as heavy as their partner), so some modes are partly the slab's. The zero-point change is with all of it fixed. The adsorbed list has only modes with over 12% of their kinetic energy on the adsorbate. Modes against the surface are rough, and those under 100 cm⁻¹ aren't listed.", "adsorbed_per_cm": [278], "change_of_zero_point_energy_on_adsorption_eV": 0.04}, "other_relaxed_structures": [{"binding": "It is bonded to 2 Cu of the surface. Within the slab 2 Cu–Cl bonds opened and 2 Cu–Cl bonds formed.", "closest_bonds": ["adsorbate Cl to surface Cu (which had 2 Cl among its neighbours), 2.28 Å", "adsorbate Cl to surface Cu (which had 2 Cl among its neighbours), 2.29 Å"], "energy_from_the_same_zero_eV": -1.71}], "structure": {"about": "In Å, from the slab's nearest atom, with z along the outward normal.", "cell_ang": [[10.07, 0.0, 0.0], [0.0, 10.07, 0.0], [0.0, 0.0, 24.0]], "adsorbate": ["Cl -1.29 1.29 1.48"], "nearest_atoms_of_the_slab": ["Cu 0.00 0.00 0.00", "Cu -2.58 0.00 0.00", "Cu 0.00 2.58 0.00", "Cu -2.58 2.58 0.00", "Cl 1.82 1.29 1.79", "Cl -1.29 4.39 1.79", "Cl -1.29 -1.82 1.79", "Cl -4.39 1.29 1.79", "Cu -1.29 1.29 -1.82", "Cu -1.29 -1.24 -1.78"]}}, "as_the_other_functionals_relaxed_it": {"rev-vdW-DF2": {"lattice_longer_by_percent": 1.3, "bond_from_its_Cl_to_Cu_ang": 2.38}, "vdW-DF2": {"lattice_longer_by_percent": 5.4, "bond_from_its_Cl_to_Cu_ang": 2.47}, "RPBE": {"lattice_longer_by_percent": 3.2, "bond_from_its_Cl_to_Cu_ang": 2.41}}, "orbital_levels_from_the_vacuum_eV": {"about": "An empty level within 1.2 eV of the vacuum is left out.", "r²SCAN+rVV10": {"free_adsorbate": {"highest_filled": -8.41, "lowest_empty": -7.13}}}, "runs_below": "They are those on the slab with its adsorbate, and any that ran out of memory. The references' had like inputs, and are left out with their warnings. The first steps were stopped after six on purpose, which the DFT code can call a failure.", "run_times": ["relaxations with a learned potential, and not DFT (73 atoms): 2 s on one shared H100.", "search for poses with the learned potential PET-MAD-S 1.6.0 and D3 (73 atoms): 280 s on 16 vCPUs (Intel Xeon).", "r²SCAN+rVV10 first steps from several poses in the DFT code, 2 runs (73 atoms): 3,504 to 4,054 s each on 8 vCPUs (AMD EPYC, Intel Xeon).", "r²SCAN+rVV10 forces at displaced structures, for vibrations, in the DFT code (73 atoms): 1,942 s on 8 vCPUs (AMD EPYC).", "r²SCAN+rVV10 single point (73 atoms): 567 s on 32 vCPUs (AMD EPYC).", "r²SCAN+rVV10 single point (73 atoms): 286 s on 16 vCPUs (AMD EPYC).", "rev-vdW-DF2 relaxation (73 atoms): 118 s on 8 vCPUs (AMD EPYC).", "rev-vdW-DF2 single point (73 atoms): 84 s on 16 vCPUs (AMD EPYC).", "vdW-DF2 relaxation (73 atoms): 355 s on 8 vCPUs (AMD EPYC).", "vdW-DF2 single point (73 atoms): 123 s on 16 vCPUs (AMD EPYC).", "RPBE relaxation (73 atoms): 90 s on 8 vCPUs (AMD EPYC).", "RPBE single point (73 atoms): 86 s on 16 vCPUs (Intel Xeon)."]}